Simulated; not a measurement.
{"formula": "MnPdP", "space_group": "P-62m", "property": "Bader charges", "method": {"name": "r²SCAN, with Bader's analysis of the density", "program": "our DFT code", "known_error": "In our tests on over 100 crystals, our DFT code's and VASP's mean charges of an element differed by 0.01 e in the median, and by about 0.3 e at most, in perchlorates, where our DFT code's match a calculation with all the electrons."}, "notes": ["Sites are numbered by element in the order of the structure's list, and are given only where an element's atoms differ by 0.05 e or more.", "A Bader charge is not an oxidation state: in a salt it's usually smaller, and in an alloy it also counts how the atoms share the space.", "Our own script averages the atoms' charges, and gives any maximum of the density on a bond between two like atoms of a non-metal or metalloid to those atoms.", "Electrons between the atoms, as in an electride, count as an atom's unless the density has a maximum there.", "The remaining notes are on the crystal's structure and ground state.", "r²SCAN can give a metal moments that are too large, or that the real one lacks, and can choose the wrong order.", "r²SCAN's large moments on Mn made several metals' volumes over 5% too large in our tests."], "caution": "The crystal's structure or ground state is in some doubt; see the notes after the results.", "structure": {"cell": {"a": 6.217, "c": 3.674}, "sites": [["Mn", "3f", 0.2604, 0, 0], ["Pd", "3g", 0.602, 0, 0.5], ["P", "1b", 0, 0, 0.5], ["P", "2c", "1/3", "2/3", 0]], "relaxed_in": "r²SCAN", "starting_structure": "a calculated one from the Open Quantum Materials Database"}, "values": {"mean_charges_e": {"Mn": 0.83, "Pd": -0.12, "P": -0.71}, "charges_of_unlike_sites_e": {"P1": -0.94, "P2": -0.59}, "mean_basin_volumes_Å3": {"Mn": 10.1, "Pd": 15.7, "P": 15.2}}, "ground_state": {"method": "r²SCAN", "program": "our DFT code", "energy_above_hull_meV_per_atom": 63, "magnetic_order": "antiferromagnetic", "kind_of_order_is_decided_in_this_method": false}, "notes_on_the_results": {"notes": ["The remaining notes are on the crystal's structure and ground state.", "Another structure of this formula, one from the Materials Project in space group P-62m too but with its atoms arranged differently, lies 48 meV per atom below the crystal.", "The magnetic order is undecided, since the lowest states are too close to rank with confidence.", "In its magnetic order, a distortion shifts atoms by up to 0.02 Å, which is averaged out in the structure that is given."]}, "run_times": {"this_property": ["Our DFT code, r²SCAN single point with Bader charges (18 atoms, 512 k-points, spin-polarised): 1.9 min on 16 vCPUs (Intel Xeon)."]}}